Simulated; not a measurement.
{"formula": "LaPt5", "space_group": "P6/mmm", "property": "surface energy and work function", "of": {"face": "(0 0 0 1)", "terminations": ["3 Pt, with LaPt2 at 2.20 Å beneath it as cut", "LaPt2, with 3 Pt at 2.20 Å beneath it as cut"]}, "method": {"name": "r²SCAN on a slab", "program": "dft", "known_error": "In our r²SCAN tests, work functions were 0.2 eV too low on average and up to 0.7 (37 faces of 16 crystals), and five elements' mean surface energies within 21% of measurement; compounds' are untested."}, "notes": ["The surface stress is rough: in our test on one face of a metal, it went from 0.8 to 1.9 N/m with the mesh and the thickness.", "The cut breaks 23.5 La–Pt (3.49 Å) and 23.5 Pt–Pt (2.70 Å) bonds per nm², for the two new faces together.", "The slab's two sides differ, so its energy and stress are their means, and any pair of numbers is in the order of the terminations.", "The slab is bare and stoichiometric. A learned potential (PET-OMat) chose its cut and starting positions, from which r²SCAN relaxed it, with its middle held. A reconstruction may have been missed, and no other thickness was tried.", "The values leave out spin–orbit coupling."], "structure": {"cell": {"a": 5.424, "c": 4.398}, "sites": [["La", "1a", 0, 0, 0], ["Pt", "2c", "1/3", "2/3", 0], ["Pt", "3g", 0.5, 0, 0.5]], "relaxed_in": "r²SCAN", "starting_structure": "a measured one from the Crystallography Open Database", "slab": {"atoms": 24, "thickness_A": 17.6, "surface_cell": {"a": 5.42, "b": 5.42, "gamma": 120.0}}}, "values": {"mean_surface_energy_J_per_m2": 1.88, "work_function_eV": [5.47, 4.39], "mean_tensile_surface_stress_averaged_over_directions_N_per_m": 2.2, "outer_atoms_move_out_from_slab_middle_A": [{"Pt": -0.07}, {"La": -0.2, "Pt": 0.02}]}, "ground_state": {"method": "r²SCAN", "program": "dft", "energy_above_hull_meV_per_atom": 0, "magnetic_order": "none"}, "run_times": {"this_property": ["The learned potential PET-OMat, first guess at the structure, which DFT may not use (6 atoms): 7 s on 4 vCPUs (AMD EPYC).", "The learned potential PET-OMat, screening and relaxations of candidate slabs, 4 runs (at most 112 atoms): from 45 s (1 face) to 2.8 min (12 faces) on 16 vCPUs, summing to 5.2 min.", "r²SCAN relaxation in a fixed cell, 6 runs (cell with vacuum): from 27 s (24 atoms, 49 k-points, 5 steps) to 3.6 min (60 atoms, 21 k-points, 7 steps) on 16 vCPUs (AMD EPYC), summing to 10 min.", "r²SCAN single point, 7 runs: from 21 s (24 atoms, 100 k-points, cell with vacuum) to 2.8 min (60 atoms, 48 k-points, cell with vacuum) on 16 vCPUs (AMD EPYC), summing to 9.6 min.", "r²SCAN single point (6 atoms, 2,100 k-points): 60 s on 4 vCPUs (AMD EPYC).", "r²SCAN single point, 4 runs: from 23 s (6 atoms, 1,500 k-points) to 78 s (12 atoms, 980 k-points) on 4 vCPUs (Intel Xeon), summing to 3.6 min.", "Together these used 6.9 vCPU-hours.", "These runs were for 6 cuts of its faces together."]}}